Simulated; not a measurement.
{"formula": "MgTe2", "space_group": "Pa-3", "property": "doping limits", "method": {"name": "r²SCAN+rVV10 supercells of the charged native defects, at one k-point, corrected for their size, and set against HSE06's band edges", "program": "VASP 6.6.1, with our DFT code for the band edges and the permittivity, and pydefect 0.10.1 for the correction", "known_error": "Where two crystals' limits differed by 0.75 eV or more, the one with the lower value had reached the higher measured carrier density in 26 of 26 p-type pairs, mostly against three oxides, and 36 of 47 n-type ones, and in wide gaps the limits can be too hopeful by 0.7 eV or more."}, "notes": ["A limit is the Fermi level at which the first of these native defects costs nothing, and says nothing of whether a dopant dissolves or is shallow.", "The remaining notes are on the crystal's structure and ground state.", "The gap in r²SCAN+rVV10 is typically 20 to 30% too narrow, by our tests."], "structure": {"cell": {"a": 7.044}, "sites": [["Mg", "4a", 0, 0, 0], ["Te", "8c", 0.3868, 0.3868, 0.3868]], "relaxed_in": "r²SCAN+rVV10", "starting_structure": "a measured one from the Crystallography Open Database"}, "values": {"host_band_gap_eV": 1.82, "p_type_limit_above_valence_band_eV": -0.12, "n_type_limit_below_conduction_band_eV": 0.42, "growth_for_these_limits": "the best for each doping"}, "ground_state": {"method": "r²SCAN+rVV10", "program": "our DFT code", "energy_above_hull_meV_per_atom": 0, "magnetic_order": "none"}, "notes_on_the_results": {"notes": ["The limits are from vacancies of Mg and Te; the vacancy of a whole Te₂ group; interstitial Mg and Te; the antisites Mg on Te and Te on Mg. Net charges are in brackets, with any spin. The elements' usual charges are no guide here, so each is taken with its electrons paired at growing charges of both signs, up to one that is too great for it, and beyond 4 only as far as its ions' full charges lead. One that involves only Mg keeps its usual charge, though. Unpaired electrons are tried where one of those states has a level for them. A listed state needn't be the defect's stable one anywhere in the gap, and at a high charge may include carriers that the host traps beside it. A defect that rebuilds its bonds in a way that wasn't calculated may cost less, which would make a limit too hopeful. No group was calculated as an interstitial. The supercell has 48 atoms, and its images lie 12.2 Å apart. There, at one mean-value k-point, away from Γ, VASP relaxed 61 defect structures with PBEsol, and then, with r²SCAN+rVV10, each defect's best at each charge that it held. A relaxation stops, often at its first step in the second functional, once it is predicted to gain under 4 meV more in the first or 8 meV in the second, and that gain is counted. One that runs out of steps may have up to 50 meV left. The size correction (after Kumagai and Oba) uses a static permittivity of 12.5.", "Aligned by the mean electrostatic potential, HSE06's valence-band top lies 0.27 eV below r²SCAN+rVV10's, and its conduction-band bottom 0.22 eV above r²SCAN+rVV10's, whose gap is 1.34 eV with the supercell's settings. These values leave out spin–orbit coupling, which narrows the ground state's gap by 0.07 eV. The chemical potentials are bounded by the crystal's competing phases, calculated in our DFT code with r²SCAN+rVV10 at 0 K. Any lower form of its own formula is ignored.", "p-type limit: −0.12 eV, counted from the valence-band top into the gap, and so inside the band. Only with the Fermi level there would Te on Mg (2+) cost nothing. By HSE06's edges that is too near the edge to tell whether p-type doping is hindered. This is in the growth that favours p-type doping most, with chemical potentials, counted from the elements at 0 K, of −1.97 eV for Mg and −0.09 eV for Te, in equilibrium with solid MgTe from the Materials Project.", "In that growth, with the Fermi level at the valence-band top, the formation energies, in the order in which the donors would pin it, are 0.24 eV for Te on Mg (2+), 1.32 eV for the Te₂ vacancy (2+), 1.33 eV for interstitial Mg (2+), 1.70 eV for interstitial Te (2+), 1.73 eV for Mg on Te (2+), 1.00 eV for Te on Mg (+, spin 1/2), 1.83 eV for interstitial Mg (+, spin 1/2), 2.23 eV for interstitial Te (+, spin 1/2) and 2.72 eV for Mg on Te (+, spin 1/2). Te on Mg (2+) has 6 Te at 3.05 Å, where Mg had 6 Te at 2.95 Å.", "n-type limit: 0.42 eV, counted from the conduction-band bottom into the gap. With the Fermi level there, the Mg vacancy (2−) costs nothing. This is in the same growth.", "In that growth, with the Fermi level at the conduction-band bottom, the formation energies, in the order in which the acceptors would pin it, are −0.83 eV for the Mg vacancy (2−), 0.27 eV for Te on Mg (4−), 0.51 eV for Te on Mg (5−, spin 1/2), 0.65 eV for Te on Mg (3−, spin 1/2), 1.58 eV for Mg on Te (4−), 2.13 eV for Mg on Te (5−, spin 1/2), 0.51 eV for the Mg vacancy (−, spin 1/2), 1.03 eV for Te on Mg (2−), 2.53 eV for interstitial Te (4−, spin 1), 3.29 eV for interstitial Te (5−, spin 1/2), 2.51 eV for interstitial Te (3−, spin 3/2), 1.86 eV for Mg on Te (2−), 2.22 eV for the Te₂ vacancy (2−), 2.37 eV for interstitial Te (2−), 1.53 eV for Te on Mg (−, spin 1/2), 2.49 eV for interstitial Te (−, spin 1/2) and 3.12 eV for Mg on Te (−, spin 1/2). Where a defect costs more at a greater charge, by these energies it never takes that charge with the Fermi level in the gap. For the Te₂ vacancy (4−) there is only a rough estimate from PBEsol, by which it would pin the Fermi level later. Around the Mg vacancy (2−), its 6 nearest Te (at first 2.95 Å away) move about 0.05 Å inwards.", "The Te vacancy (2+), the Te vacancy (+), the Te₂ vacancy (4+), the Te₂ vacancy (3+), interstitial Te (4+), interstitial Te (3+), Mg on Te (4+), Mg on Te (3+), Te on Mg (4+) and Te on Mg (3+) are left out, since each doesn't hold that charge here, and takes electrons from the valence band or from distant atoms. The Te vacancy (2−) and the Te vacancy (−) are left out, since each doesn't hold that charge here, and gives electrons to the conduction band or to distant atoms. Whether a defect holds a charge was tested only in PBEsol or r²SCAN, so a state that is left out might be held with the Fermi level between r²SCAN's band edge and HSE06's. The p-type limit lies beyond r²SCAN's own band edge, so such a state could pin the Fermi level sooner. A hole or an electron in a wide orbital that is made of a band's own states is taken to move with that band's edge from r²SCAN to HSE06. The formation energies above include that change, which is 0.27 eV for the Mg vacancy (−, spin 1/2) and 0.27 eV for Mg on Te (−, spin 1/2)."]}, "run_times": {"this_property": ["Our DFT code, r²SCAN single point, 2 runs (12 atoms): 5 s (32 k-points) and 13 s (108 k-points) on 4 vCPUs.", "Our DFT code, r²SCAN single point with band energies, 3 runs (12 atoms): from 7 s (32 k-points, bands at 9 k-points) to 11 s (32 k-points, bands at 33 k-points) on 4 vCPUs, summing to 26 s.", "Our DFT code, HSE06 single point with band energies (12 atoms, 54 k-points, bands at 1 k-point): 61 s on 16 vCPUs (AMD EPYC).", "Our DFT code, r²SCAN DFPT Γ-point phonons, permittivity and Born charges with their ground state (12 atoms, 5×5×5 k-mesh, further k-points of its own for the field's response): 54 s on 16 vCPUs (AMD EPYC).", "pydefect, finite-size charge corrections, 88 runs: 2 to 4 s each on 4 vCPUs (AMD EPYC), summing to 3.9 min.", "Its runs, timed or not, include those on the perfect crystal, and any on an element, but not those behind its hull of competing phases."]}}